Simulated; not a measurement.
{"material": "amorphous SiO₂/largely crystalline HfO₂ with an oxide layer of 75% Y and 25% W", "family": "dipole layers between amorphous silica and largely crystalline hafnia", "design": {"dopant": "Y", "codopant": "W", "share": 25}, "added_cations_1e14_per_cm2": {"W": 1.81, "Y": 5.44}, "method": "Learned potentials made this structure. NEP89 quenched the two films, and PET-MAD relaxed them, and then, with every mass set to 25 u, melted the middle of the stack at 5000 K, held it at 3200 K for 4.5 ps, cooled it to 1400 K in 9 ps and then to 100 K, and relaxed it. r²SCAN at 500 eV (PAW, Γ point, dipole correction) then relaxed it for up to 12 steps, towards 0.12 eV/Å. Atoms tagged 0 stayed where the potentials put them, and those tagged 2 moved as one body. The undoped stacks' and crystalline oxides' values were calculated beforehand in the DFT code, with the same PAW files. A threshold shift is the vacuum step of a blank, which is the same stack with a layer of HfO₂, less this stack's.", "check_against_measurements": "This method missed its check: for six elements, differences between mean shifts were 0.32 V off, where 0.25 was allowed and predicting no change gives 0.44. That supports a large change's direction, and not its size. The other quantities are unchecked. No measured shift was compared for W. Measured with Y alone, in other stacks: −0.14 V for 0.1 nm of its oxide, and −0.22 V for 0.7 nm (Zheng et al., IEEE Transactions on Electron Devices, 2022).", "limits": "There is no silicon channel, gate metal or fixed charge, and the layer was put at the interface by hand. The potentials have no explicit long-range electrostatics. PET-MAD's energies favour large dipoles more than r²SCAN's do, so it probably exaggerates differences between layers. The slab's free faces can set its gap. The melt's height is fixed by an assumed volume for each oxide, which the added thickness mostly repeats.", "note": "This is one small glass. Its step scatters from glass to glass by 0.6 to 1.2 V, depending on the layer, so only the mean of many is a prediction. A state's shares are as the DFT code divides it among the atoms, and another division would give other shares.", "zero_of_the_shifts": "The blank only adds HfO₂ to HfO₂, which should shift nothing, yet its vacuum step lies 0.26 ± 0.05 V from that of the stack with no layer, for an unknown cause. So the zero of these shifts is unsure by about that much, and those from the blank were mostly more negative than the measured ones.", "threshold_shift_of_all_cells_V": {"mean": -0.401, "standard_error": 0.072, "cells": 128, "mean_from_the_stack_with_no_layer": -0.137}, "r2SCAN": {"vacuum_step_hafnia_less_silica_eV": 1.202, "slab_gap_eV": 2.025, "highest_filled_state_shares": {"O": 0.96, "Si": 0.0, "Hf": 0.04, "Y": 0.0, "W": 0.0}, "lowest_empty_state_shares": {"O": 0.38, "Si": 0.0, "Hf": 0.04, "Y": 0.03, "W": 0.54}, "threshold_shift_V": -2.568, "largest_force_left_eV_per_angstrom": 0.073, "dopants": {"W": {"effective_coordination_number": 5.05, "oxygen_bond_angstrom": 1.869, "share_of_its_oxygens_on_Si": 0.18, "share_of_its_oxygens_on_Hf": 0.55}, "Y": {"effective_coordination_number": 5.18, "oxygen_bond_angstrom": 2.254, "share_of_its_oxygens_on_Si": 0.33, "share_of_its_oxygens_on_Hf": 0.67}}, "Si_O_Si_bridges": 42, "oxygens_on_one_Si": 12, "O_O_bonds": 0}, "structure_from_the_learned_potentials": {"cell_angstrom": [10.5, 10.5, 30.0], "elements": "O O O O O Si Si O Si Si Si Si O O O O O O Si O O O Si O Si Si O Si Si O O O O O O Si O O O O Si O O O O Si Si Si O O O Si Si Si O O O O O O O Si O O O Si O O Si Si O O Hf O O O Hf Hf O O O O Hf O O Hf O O Hf O Hf O O O Hf O O O O O Hf Hf O O O O O O O Hf O O O O O O O Hf Hf Hf Hf O O O O O Hf O O Hf Hf O O Hf Hf O O Hf Hf O Hf Hf O O O Y Y O Y Y Y O O O O O W W O O O O O Y O O O", "tags": "00011101110100101100001110110011101000110001010010101100001001111000111112211211212111211122221112222112222221121112112221112222221211211211122111111111111111111111111", "positions_angstrom": [[0.65, 7.372, 8.829], [7.923, 1.244, 9.058], [8.606, 9.774, 6.045], [1.882, 3.635, 13.445], [1.862, 0.526, 11.653], [7.756, 6.742, 10.255], [7.054, 9.508, 6.488], [6.769, 7.565, 11.274], [8.021, 2.847, 9.41], [6.009, 4.726, 14.195], [3.577, 5.791, 7.42], [1.402, 9.83, 12.81], [9.646, 9.429, 8.353], [1.666, 3.479, 5.493], [9.082, 7.625, 10.319], [0.365, 2.667, 7.591], [10.203, 4.837, 12.512], [3.889, 6.998, 11.144], [6.63, 6.561, 7.223], [2.725, 1.775, 7.115], [2.504, 6.864, 6.821], [7.392, 6.573, 8.668], [7.01, 7.35, 12.877], [9.966, 1.123, 11.008], [5.442, 3.29, 11.44], [6.426, 0.661, 8.795], [5.585, 0.2, 10.047], [8.993, 4.183, 11.659], [10.016, 9.482, 6.785], [9.395, 3.806, 5.72], [9.274, 3.405, 10.265], [8.004, 5.379, 11.127], [2.064, 0.133, 14.048], [0.58, 0.2, 6.602], [3.849, 2.451, 15.052], [1.262, 1.297, 7.604], [8.175, 3.65, 8.033], [7.003, 2.709, 5.794], [6.643, 3.092, 10.354], [4.339, 4.32, 10.832], [0.353, 3.848, 6.444], [1.536, 0.612, 9.033], [5.041, 6.431, 7.512], [4.775, 1.757, 11.767], [3.737, 4.37, 6.674], [3.725, 8.111, 12.411], [5.783, 1.675, 6.103], [3.136, 2.977, 6.109], [8.493, 3.039, 12.717], [4.432, 2.27, 5.376], [1.134, 8.702, 15.408], [7.929, 3.869, 6.447], [3.297, 5.589, 10.501], [0.773, 0.383, 10.439], [6.676, 9.743, 8.061], [6.801, 7.912, 6.318], [5.627, 1.62, 7.738], [6.175, 0.134, 5.662], [4.065, 7.68, 13.895], [0.434, 5.36, 7.061], [0.163, 8.031, 6.368], [10.174, 8.422, 9.5], [0.483, 9.304, 10.549], [5.717, 3.631, 13.002], [2.13, 8.484, 12.368], [0.928, 6.899, 7.274], [2.892, 5.455, 8.852], [7.207, 5.324, 6.336], [5.568, 0.234, 11.64], [1.284, 5.048, 12.843], [1.964, 5.313, 11.392], [1.443, 6.016, 14.115], [0.342, 10.495, 15.502], [1.489, 0.092, 22.611], [10.233, 8.197, 24.621], [3.764, 8.498, 18.216], [0.144, 4.295, 18.208], [3.236, 1.508, 23.094], [1.737, 1.315, 16.192], [1.816, 4.808, 19.207], [6.738, 0.138, 24.566], [8.711, 9.672, 15.458], [10.234, 6.757, 23.098], [0.716, 7.187, 18.084], [9.723, 1.539, 14.496], [8.526, 6.295, 20.376], [4.985, 7.871, 22.807], [2.742, 6.478, 16.593], [9.64, 1.207, 18.477], [4.632, 5.782, 18.478], [4.986, 9.344, 24.196], [8.497, 5.343, 22.612], [3.236, 0.139, 24.567], [8.482, 7.869, 22.81], [8.937, 0.972, 12.706], [7.7, 1.059, 18.708], [10.412, 10.188, 17.483], [6.732, 8.197, 24.624], [4.985, 2.623, 22.804], [6.737, 5.388, 24.566], [4.986, 4.094, 24.195], [2.541, 2.756, 19.481], [10.28, 7.063, 20.927], [10.238, 5.388, 24.571], [3.236, 5.389, 24.569], [3.236, 8.199, 24.622], [8.497, 0.091, 22.612], [1.488, 5.341, 22.612], [10.238, 0.137, 24.569], [0.798, 6.92, 16.022], [10.314, 9.918, 13.148], [8.486, 2.62, 22.809], [3.523, 6.505, 20.749], [9.788, 10.38, 20.067], [0.462, 4.759, 16.227], [1.485, 7.87, 22.811], [8.43, 8.089, 19.49], [0.017, 8.556, 19.504], [3.234, 6.759, 23.096], [6.733, 6.758, 23.098], [1.486, 9.344, 24.197], [5.428, 10.44, 19.638], [4.324, 3.355, 20.143], [9.474, 2.809, 17.15], [4.99, 0.096, 22.611], [10.238, 2.947, 24.618], [8.486, 9.343, 24.196], [6.734, 2.948, 24.62], [1.489, 2.62, 22.807], [1.488, 4.093, 24.196], [3.507, 10.046, 19.771], [3.238, 2.948, 24.621], [2.975, 0.923, 18.412], [5.066, 5.245, 20.423], [6.735, 1.51, 23.096], [6.575, 4.013, 19.262], [1.961, 8.665, 19.976], [8.489, 4.093, 24.196], [2.77, 6.85, 18.876], [6.897, 1.564, 21.081], [5.997, 2.032, 19.44], [10.237, 1.507, 23.094], [4.987, 5.344, 22.61], [2.827, 3.254, 17.439], [2.986, 1.237, 20.842], [4.307, 8.087, 16.05], [7.591, 10.025, 20.478], [6.667, 8.613, 13.84], [9.324, 3.583, 15.117], [2.694, 4.447, 15.567], [5.904, 4.456, 17.272], [4.543, 9.578, 12.118], [6.621, 6.493, 20.941], [7.228, 4.303, 15.211], [0.453, 2.549, 19.321], [4.818, 4.976, 15.27], [7.971, 8.082, 15.249], [3.556, 1.471, 16.625], [6.197, 6.033, 13.296], [7.038, 0.41, 12.293], [5.195, 2.268, 17.428], [4.179, 10.38, 16.136], [9.218, 6.981, 15.989], [3.005, 1.84, 13.173], [6.56, 7.691, 16.307], [8.484, 7.13, 13.582], [9.078, 5.162, 18.91]]}, "structure_after_r2SCAN": {"cell_angstrom": [10.5, 10.5, 30.0], "elements": "O O O O O Si Si O Si Si Si Si O O O O O O Si O O O Si O Si Si O Si Si O O O O O O Si O O O O Si O O O O Si Si Si O O O Si Si Si O O O O O O O Si O O O Si O O Si Si O O Hf O O O Hf Hf O O O O Hf O O Hf O O Hf O Hf O O O Hf O O O O O Hf Hf O O O O O O O Hf O O O O O O O Hf Hf Hf Hf O O O O O Hf O O Hf Hf O O Hf Hf O O Hf Hf O Hf Hf O O O Y Y O Y Y Y O O O O O W W O O O O O Y O O O", "tags": "00011101110100101100001110110011101000110001010010101100001001111000111112211211212111211122221112222112222221121112112221112222221211211211122111111111111111111111111", "positions_angstrom": [[0.65, 7.372, 8.829], [7.923, 1.244, 9.058], [8.606, 9.774, 6.045], [1.787, 3.64, 13.391], [1.838, 0.513, 11.615], [7.731, 6.751, 10.26], [7.054, 9.508, 6.488], [6.757, 7.615, 11.242], [8.017, 2.847, 9.411], [6.023, 4.755, 14.14], [3.577, 5.791, 7.42], [1.382, 9.787, 12.758], [9.646, 9.429, 8.353], [1.666, 3.479, 5.493], [9.08, 7.6, 10.313], [0.365, 2.667, 7.591], [10.171, 4.914, 12.418], [3.896, 7.01, 11.074], [6.63, 6.561, 7.223], [2.725, 1.775, 7.115], [2.504, 6.864, 6.821], [7.392, 6.573, 8.668], [6.979, 7.405, 12.855], [9.936, 1.14, 10.956], [5.437, 3.296, 11.415], [6.426, 0.661, 8.795], [5.558, 0.217, 10.026], [8.968, 4.201, 11.624], [10.016, 9.482, 6.785], [9.395, 3.806, 5.72], [9.278, 3.438, 10.228], [7.944, 5.369, 11.094], [2.081, 0.079, 13.972], [0.58, 0.2, 6.602], [3.858, 2.481, 14.928], [1.262, 1.297, 7.604], [8.175, 3.65, 8.033], [7.003, 2.709, 5.794], [6.626, 3.087, 10.314], [4.347, 4.332, 10.797], [0.353, 3.848, 6.444], [1.536, 0.612, 9.033], [5.041, 6.431, 7.512], [4.746, 1.78, 11.742], [3.737, 4.37, 6.674], [3.705, 8.112, 12.351], [5.783, 1.675, 6.103], [3.136, 2.977, 6.109], [8.503, 3.039, 12.662], [4.432, 2.27, 5.376], [1.057, 8.707, 15.283], [7.929, 3.869, 6.447], [3.303, 5.594, 10.49], [0.744, 0.387, 10.424], [6.676, 9.743, 8.061], [6.801, 7.912, 6.318], [5.627, 1.62, 7.738], [6.175, 0.134, 5.662], [4.053, 7.648, 13.811], [0.434, 5.36, 7.061], [0.163, 8.031, 6.368], [10.161, 8.411, 9.501], [0.46, 9.31, 10.526], [5.753, 3.652, 12.952], [2.11, 8.456, 12.275], [0.928, 6.899, 7.274], [2.892, 5.455, 8.852], [7.207, 5.324, 6.336], [5.529, 0.255, 11.623], [1.248, 5.068, 12.786], [1.965, 5.309, 11.348], [1.429, 6.056, 14.025], [0.362, 10.531, 15.448], [1.371, -0.042, 22.436], [10.115, 8.063, 24.446], [3.727, 8.474, 18.099], [0.078, 4.252, 18.085], [3.118, 1.375, 22.919], [1.769, 1.345, 16.044], [1.761, 4.778, 19.025], [6.619, 0.005, 24.391], [8.675, 9.751, 15.383], [10.116, 6.623, 22.922], [0.67, 7.186, 17.959], [9.768, 1.541, 14.386], [8.417, 6.205, 20.206], [4.866, 7.738, 22.632], [2.704, 6.49, 16.474], [9.594, 1.156, 18.409], [4.592, 5.748, 18.336], [4.867, 9.211, 24.021], [8.378, 5.209, 22.437], [3.117, 0.006, 24.392], [8.364, 7.735, 22.635], [8.926, 0.949, 12.673], [7.65, 1.003, 18.535], [10.436, 10.209, 17.384], [6.613, 8.064, 24.449], [4.867, 2.489, 22.629], [6.619, 5.254, 24.391], [4.868, 3.961, 24.02], [2.482, 2.704, 19.344], [10.189, 6.937, 20.752], [10.12, 5.254, 24.396], [3.118, 5.256, 24.394], [3.118, 8.065, 24.447], [8.378, -0.042, 22.437], [1.37, 5.208, 22.437], [10.12, 0.003, 24.394], [0.764, 6.929, 15.921], [10.289, 9.901, 13.044], [8.368, 2.486, 22.634], [3.428, 6.419, 20.598], [9.706, 10.311, 19.952], [0.432, 4.759, 16.119], [1.367, 7.736, 22.636], [8.374, 8.012, 19.341], [-0.043, 8.477, 19.433], [3.116, 6.626, 22.921], [6.615, 6.625, 22.922], [1.368, 9.211, 24.022], [5.37, 10.393, 19.47], [4.281, 3.273, 19.952], [9.462, 2.745, 17.023], [4.872, -0.038, 22.436], [10.119, 2.814, 24.444], [8.368, 9.21, 24.021], [6.616, 2.815, 24.445], [1.37, 2.486, 22.632], [1.37, 3.96, 24.021], [3.461, 9.996, 19.663], [3.12, 2.814, 24.446], [3.013, 0.905, 18.268], [4.979, 5.171, 20.297], [6.617, 1.376, 22.921], [6.553, 3.968, 19.174], [1.914, 8.608, 19.843], [8.371, 3.96, 24.021], [2.714, 6.813, 18.751], [6.833, 1.468, 20.905], [5.964, 1.972, 19.289], [10.119, 1.373, 22.92], [4.869, 5.211, 22.435], [2.836, 3.236, 17.318], [2.882, 1.172, 20.679], [4.305, 8.097, 15.988], [7.491, 9.919, 20.31], [6.599, 8.651, 13.819], [9.327, 3.566, 15.045], [2.693, 4.462, 15.503], [5.953, 4.493, 17.197], [4.509, 9.588, 12.069], [6.517, 6.428, 20.765], [7.257, 4.344, 15.129], [0.397, 2.52, 19.209], [4.829, 4.997, 15.201], [7.952, 8.148, 15.206], [3.606, 1.482, 16.511], [6.207, 6.055, 13.231], [7.002, 0.43, 12.257], [5.228, 2.277, 17.238], [4.194, 10.382, 16.0], [9.176, 7.024, 15.92], [2.934, 1.85, 13.134], [6.552, 7.75, 16.272], [8.473, 7.231, 13.51], [8.982, 5.148, 18.674]]}, "run_times": ["melt and quench of 2 cells with the learned potential PET-MAD, 64 runs (167 atoms): 2,083 to 6,681 s each on 4 vCPUs (AMD EPYC, Intel Xeon).", "r²SCAN relaxation, 128 runs (167 atoms): 107 to 625 s each on 16 vCPUs (AMD EPYC, Intel Xeon).", "HSE06 single point, 4 runs (167 atoms): 434 to 575 s each on 16 vCPUs (AMD EPYC)."]}